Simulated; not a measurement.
{"formula": "SrSiTeO6", "space_group": "P312", "property": "electronic permittivity and Born charges", "method": {"name": "HSE06 perturbation theory, with the ions held, on the structure from r²SCAN", "program": "dft", "known_error": "In our tests of HSE06 on 19 crystals without moments, the electronic permittivity was typically 2% from the measured one, and at worst 35% too low."}, "notes": ["The indices and the reflectance, at normal incidence, hold well below the gap and above the vibrations, and the polarisability is by Clausius and Mossotti's relation. A single permittivity is a mean over directions, and the single index and the reflectance follow from the mean electronic permittivity. The principal indices are listed lowest first, and the birefringence is their spread.", "Tensors have x along a and y in the plane of a and b, and a Born tensor is that of the atom at its site's listed position, with a row for each direction of the field.", "The structure's stability wasn't tested in HSE06.", "The values leave out spin–orbit coupling.", "The remaining notes are on the crystal's structure and ground state.", "The gap in r²SCAN is typically 20 to 30% too narrow, by our tests."], "values": {"electronic_permittivity": 3.04, "refractive_index": 1.74, "principal_refractive_indices": [1.655, 1.788, 1.788], "birefringence": 0.133, "reflectance_below_the_gap": 0.074, "electronic_polarisability_Å3_per_formula_unit": 11.2, "electronic_permittivity_tensor": [[3.2, 0, 0], [0, 3.2, 0], [0, 0, 2.74]], "born_charges_e": [{"site": "Sr", "mean": 2.65, "tensor": [[2.37, 0, 0], [0, 2.37, 0], [0, 0, 3.23]]}, {"site": "Si", "mean": 3.61, "tensor": [[4.29, 0, 0], [0, 4.29, 0], [0, 0, 2.26]]}, {"site": "Te", "mean": 4.59, "tensor": [[5.13, 0, 0], [0, 5.13, 0], [0, 0, 3.5]]}, {"site": "O", "mean": -1.81, "tensor": [[-2.13, -0.38, -0.1], [-0.26, -1.79, 0.33], [-0.23, 0.32, -1.5]]}]}, "structure": {"cell": {"a": 4.952, "c": 5.44}, "sites": [["Sr", "1a", 0, 0, 0], ["Si", "1d", "1/3", "2/3", 0.5], ["Te", "1f", "2/3", "1/3", 0.5], ["O", "6l", 0.0187, 0.3912, 0.6915]], "relaxed_in": "r²SCAN", "starting_structure": "a calculated one, made by putting other elements into a structure from the Materials Project or the Crystallography Open Database and relaxing it with the learned potential PET-OMat"}, "ground_state": {"method": "r²SCAN", "program": "dft", "energy_above_hull_meV_per_atom": 9, "magnetic_order": "none"}, "run_times": {"this_property": ["HSE06 single point (9 atoms, 3×3×3 k-mesh): 7 s on 16 vCPUs (AMD EPYC).", "HSE06 DFPT permittivity and Born charges with their ground state (9 atoms, 3×3×3 k-mesh, further k-points of its own for the field's response): 24 s on 16 vCPUs (AMD EPYC).", "Together these used 8.3 vCPU-minutes."]}}